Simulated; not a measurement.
{"formula": "TiTeSe4", "space_group": "C2/m", "property": "electric field gradients and quadrupole couplings", "method": {"name": "r²SCAN+rVV10", "program": "dft", "known_error": "In our tests on 74 crystals, 83 quadrupole couplings of various elements lay typically 10% from the measured ones, and within 25% four times in five, though small ones can be far off."}, "notes": ["The gradients are for atoms at rest. Vzz is the tensor's principal value of largest size. A coupling is the size of eQVzz/h, for the isotope's tabulated quadrupole moment Q (Stone, IAEA, INDC(NDS)-0833, 2021). A site's number counts its element's sites in the structure's order.", "Spin–orbit coupling is left out, which can move the gradients at and beside Te. In our tests it moved some heavy elements' by next to nothing, and Bi's in Bi₂Se₃ by over half."], "caution": "The crystal's structure or ground state is in some doubt; see the notes after the results.", "values": {"sites": {"Ti": {"Vzz_1e21_V_per_m2": -1.24, "asymmetry": 0.56, "Vzz_axis": "towards a neighbouring Se", "isotope": "49Ti", "quadrupole_coupling_size_MHz": 7.4, "highest_NQR_line_MHz": 1.53}, "Te": {"Vzz_1e21_V_per_m2": 7.15, "asymmetry": 0.02}, "Se1": {"Vzz_1e21_V_per_m2": -24.1, "asymmetry": 0.27}, "Se2": {"Vzz_1e21_V_per_m2": 23.3, "asymmetry": 0.21}}}, "structure": {"cell": {"a": 12.516, "b": 3.731, "c": 6.668, "beta": 99.5}, "sites": [["Ti", "2a", 0, 0, 0], ["Te", "2d", 0, 0.5, 0.5], ["Se", "4i", 0.1273, 0, 0.3449], ["Se", "4i", 0.3795, 0, 0.1154]], "relaxed_in": "r²SCAN+rVV10", "starting_structure": "a calculated one from the Open Quantum Materials Database"}, "ground_state": {"method": "r²SCAN+rVV10", "program": "dft", "energy_above_hull_meV_per_atom": 32, "magnetic_order": "none"}, "notes_on_the_results": {"notes": ["The remaining notes are on the crystal's structure and ground state.", "The crystal's relaxation began in space group P-1 with 6 atoms in the primitive cell, and ended within 0.03 Å of the higher symmetry of space group C2/m.", "Another structure of this formula, one built by analogy in space group P2/m, lies 6 meV per atom below the crystal.", "In r²SCAN+rVV10, a gap as narrow as this crystal's is often half the real one, or less."]}, "run_times": {"this_property": ["r²SCAN+rVV10 single point with electric field gradients (6 atoms, 270 k-points): 22 s on 4 vCPUs (AMD EPYC)."]}}